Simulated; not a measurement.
{"formula": "Na2GdOsO6", "space_group": "C2/m", "property": "magnetic ground state among collinear orders", "method": {"name": "r²SCAN", "program": "dft", "known_error": "On compounds whose moments are Gd's in our tests, it told rightly whether a magnet has a net moment or is an antiferromagnet in 74 of 88, and gave a net moment to 14 of the 68 antiferromagnets. Its competing phases and elements may have used any of our builds. Put on one zero, their energies agreed within 0.13 meV per atom in nine of ten, but about one magnetic run in fifty ended in another state."}, "notes": ["The moments are spins alone, and a site's is that within a sphere whose radius is about 0.4 of its atom's shortest bond. That holds only a third to three quarters of a 4d or 5d ion's spin.", "A label such as O2 counts that element's sites, in the structure's order.", "The values with spin–orbit coupling rest on a further run, with no atom moved and the spins started along c. All the others leave it out.", "Without a U, r²SCAN can turn an insulating oxide or halide with moments into a metal.", "The magnetic orders were compared without spin–orbit coupling, which is strong on Os, and can change which is lowest.", "r²SCAN can give a metal moments that are too large, or that the real one lacks, and can choose the wrong order."], "caution": "Some of these results are doubtful; see the notes after them.", "values": {"magnetic_order": "antiferromagnetic", "kind_of_order_is_decided_in_this_method": false, "net_moment_μB_per_formula_unit": 0.0, "site_moments_μB": {"Gd": [6.83, -6.83], "Os": [0.32, -0.32], "O2": [0.03, -0.03, 0.0]}, "with_spin_orbit": {"sizes_of_spin_moments_μB": {"Gd": 6.8, "Os": 0.27}}, "without_it_on_the_same_k_points": {"sizes_of_spin_moments_μB": {"Gd": 6.83, "Os": 0.33}}, "list_of_orders": [{"order": "parallel spins (0.5 μB on Os)", "energy_meV_per_magnetic_atom": 0}, {"order": "the ground state's order (spins opposed in none of the Os–Os pairs at 5.62 Å, all at 5.65 Å and half of the Gd–Os pairs at 3.98 Å)", "energy_meV_per_magnetic_atom": 1.3}, {"order": "spins opposed in 1/4 of the Os–Os pairs at 5.62 Å, half at 5.65 Å and half of the Gd–Os pairs at 3.98 Å", "energy_meV_per_magnetic_atom": 1.3}, {"order": "spins opposed in all of the Os–Os pairs at 5.62 Å, all at 5.65 Å and half of the Gd–Os pairs at 3.98 Å", "energy_meV_per_magnetic_atom": 2.7}, {"order": "Gd opposed to Os (spins opposed in none of the Os–Os pairs at 5.62 Å, none at 5.65 Å and all of the Gd–Os pairs at 3.98 Å)", "energy_meV_per_magnetic_atom": 4.3}]}, "structure": {"cell": {"a": 9.648, "b": 5.76, "c": 5.65, "beta": 124.5}, "sites": [["Na", "4i", 0.2475, 0, 0.7233], ["Gd", "2a", 0, 0, 0], ["Os", "2d", 0, 0.5, 0.5], ["O", "4i", 0.2786, 0, 0.1736], ["O", "8j", 0.0572, 0.2701, 0.3333]], "relaxed_in": "r²SCAN", "starting_structure": "a calculated one, made by putting other elements into a structure from the Materials Project or the Crystallography Open Database and relaxing it with the learned potential PET-OMat"}, "ground_state": {"method": "r²SCAN", "program": "dft", "energy_above_hull_meV_per_atom": 31}, "notes_on_the_results": {"notes": ["By their coarse meshes of k-points, the list's energies can be several meV off.", "The magnetic order is undecided, since the lowest states are too close to rank with confidence. One of them has a net moment of 8.0 μB per formula unit, and the values are for another. Os spins are parallel out to 5.62 Å, and opposed in all of the Os–Os pairs at 5.65 Å and in all at 5.71 Å. Gd spins are parallel out to 5.62 Å, and opposed in all of the Gd–Gd pairs at 5.65 Å and in all at 5.71 Å. The spins form (001) layers 2.3 Å apart, two up and two down.", "This is the lowest state found from ten collinear starts. The list's distances and energies, per Gd or Os atom, are from rougher runs with fewer k-points, on the structure relaxed from parallel spins. With the two compared states relaxed and with the full k-points, this state lies 1.0 meV per Gd or Os atom below parallel spins. The list leaves out further states, from +5.7 up."]}}